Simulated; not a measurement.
{"formula": "Ti4Ta2Zn3C3", "space_group": "C2/c", "property": "Bader charges", "method": {"name": "r²SCAN, with Bader's analysis of the density", "program": "our DFT code", "known_error": "In our tests on over 100 crystals, our DFT code's and VASP's mean charges of an element differed by 0.01 e in the median, and by about 0.3 e at most, in perchlorates, where our DFT code's match a calculation with all the electrons."}, "notes": ["A Bader charge is not an oxidation state: in a salt it's usually smaller, and in an alloy it also counts how the atoms share the space.", "Our own script averages the atoms' charges, and gives any maximum of the density on a bond between two like atoms of a non-metal or metalloid to those atoms.", "Electrons between the atoms, as in an electride, count as an atom's unless the density has a maximum there.", "The values leave out spin–orbit coupling."], "values": {"mean_charges_e": {"Ti": 1.5, "Ta": 1.3, "Zn": -0.79, "C": -2.07}, "mean_basin_volumes_Å3": {"Ti": 9.9, "Ta": 14.8, "Zn": 20.3, "C": 12.2}}, "structure": {"cell": {"a": 9.227, "b": 5.326, "c": 13.934, "beta": 102.74}, "sites": [["Ti", "8f", 0.1116, 0.0811, 0.0853], ["Ti", "8f", 0.2206, 0.0846, 0.4147], ["Ta", "8f", 0.0556, 0.4156, 0.9134], ["Zn", "4e", 0, 0.9084, 0.25], ["Zn", "8f", 0.1621, 0.4211, 0.2493], ["C", "4c", 0.25, 0.25, 0], ["C", "8f", 0.0837, 0.2486, 0.5]], "relaxed_in": "r²SCAN", "starting_structure": "a calculated one from the Open Quantum Materials Database"}, "ground_state": {"method": "r²SCAN", "program": "our DFT code", "energy_above_hull_meV_per_atom": 75, "magnetic_order": "none"}, "run_times": {"this_property": ["Our DFT code, r²SCAN single point with Bader charges (24 atoms, 288 k-points): 24 s on 16 vCPUs (AMD EPYC)."]}}